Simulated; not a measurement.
{"formula": "Ca2IrB10", "space_group": "Pbam", "property": "Bader charges", "method": {"name": "r²SCAN, with Bader's analysis of the density", "program": "our DFT code", "known_error": "In our tests on over 100 crystals, our DFT code's and VASP's mean charges of an element differed by 0.01 e in the median, and by about 0.3 e at most, in perchlorates, where our DFT code's match a calculation with all the electrons."}, "notes": ["Sites are numbered by element in the order of the structure's list, and are given only where an element's atoms differ by 0.05 e or more.", "A Bader charge is not an oxidation state: in a salt it's usually smaller, and in an alloy it also counts how the atoms share the space.", "Our own script averages the atoms' charges, and gives any maximum of the density on a bond between two like atoms of a non-metal or metalloid to those atoms.", "Electrons between the atoms, as in an electride, count as an atom's unless the density has a maximum there.", "The values leave out spin–orbit coupling."], "values": {"mean_charges_e": {"Ca": 1.52, "Ir": -0.56, "B": -0.25}, "charges_of_unlike_sites_e": {"B1": -0.24, "B2": -0.24, "B3": -0.29, "B4": -0.23}, "mean_basin_volumes_Å3": {"Ca": 12.4, "Ir": 19.1, "B": 9.3}}, "structure": {"cell": {"a": 5.717, "b": 11.414, "c": 4.185}, "sites": [["Ca", "4g", 0.2081, 0.3654, 0], ["Ir", "2b", 0, 0, 0.5], ["B", "4h", 0.0511, 0.1921, 0.5], ["B", "4h", 0.1195, 0.543, 0.5], ["B", "4h", 0.1423, 0.6973, 0.5], ["B", "8i", 0.2165, 0.1181, 0.1991]], "relaxed_in": "r²SCAN", "starting_structure": "a calculated one from the Alexandria database"}, "ground_state": {"method": "r²SCAN", "program": "our DFT code", "energy_above_hull_meV_per_atom": 57, "magnetic_order": "none"}, "run_times": {"this_property": ["Our DFT code, r²SCAN single point with Bader charges (26 atoms, 324 k-points): 24 s on 16 vCPUs (AMD EPYC)."]}}